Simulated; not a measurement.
{"formula": "TaNb12Sn3", "space_group": "Pmmm", "property": "plasma frequency and Fermi velocity", "method": {"name": "r²SCAN", "program": "The DFT code and BoltzTraP2 26.3.1", "known_error": "In our tests on 28 metals, its plasma frequencies missed the measured ones by 13% in the median and were mostly too high, most of all in the magnets Fe and FeSn, at 1.7 and 2.6 times the measured."}, "notes": ["BoltzTraP2 interpolated the bands from 5822 irreducible k-points. The sums over the Fermi surface are at 300 K, without spin–orbit coupling. The plasma frequency is Drude's, unscreened. All electrons are taken to have one mean free path λ, which isn't calculated. Correlations that make electrons heavier are left out."], "structure": {"cell": {"a": 5.284, "b": 5.314, "c": 10.572}, "sites": [["Ta", "1a", 0, 0, 0], ["Nb", "2k", 0.2419, 0.5, 0], ["Nb", "2l", 0.2476, 0.5, 0.5], ["Nb", "2s", 0.5, 0, 0.1205], ["Nb", "2s", 0.5, 0, 0.3732], ["Nb", "4u", 0, 0.2433, 0.2463], ["Sn", "1c", 0, 0, 0.5], ["Sn", "2t", 0.5, 0.5, 0.2503]], "relaxed_in": "r²SCAN", "starting_structure": "a calculated one from the Alexandria database"}, "values": {"plasma_frequency_eV": 2.63, "rms_fermi_velocity_1e5_m_per_s": 2.15, "resistivity_times_mean_free_path_1e-16_ohm_m2": 17.1, "lowest_plasma_frequency_eV": 2.38, "highest_plasma_frequency_eV": 2.82, "resistivity_times_mean_free_path_along_best_axis_1e-16_ohm_m2": 14.8, "resistivity_times_mean_free_path_along_worst_axis_1e-16_ohm_m2": 19.2}, "ground_state": {"method": "r²SCAN", "program": "dft", "energy_above_hull_meV_per_atom": 0, "magnetic_order": "none"}, "notes_on_the_results": {"notes": ["The plasma frequency is 2.82 eV along c, 2.68 along a and 2.38 along b, with a root mean square of 2.63. On their own k-mesh, these sums have 1.06 states per eV and atom at the Fermi level.", "The resistivity times λ is 14.8 × 10⁻¹⁶ Ω m² along c, 17.8 along a and 19.2 along b, with a harmonic mean of 17.1."]}, "run_times": {"this_property": ["r²SCAN single point with band energies, 18 runs (16 atoms, 144 k-points): from 15 s (bands at 60 k-points) to 1.7 min (bands at 970 k-points) on 16 vCPUs (AMD EPYC), summing to 15 min.", "BoltzTraP2, band interpolation and Boltzmann transport, 5 runs (16 atoms): from 3 s (14 bands, 132 irreducible k-points) to 27 s (15 bands, 2,177 irreducible k-points) on 4 vCPUs (AMD EPYC), summing to 44 s.", "BoltzTraP2, band interpolation and Boltzmann transport (16 atoms, 15 bands, 5,822 irreducible k-points): 2.4 min on 32 vCPUs (AMD EPYC).", "Together these used 5.3 vCPU-hours."]}}